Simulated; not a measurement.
{"formula": "SmAg2Si2", "space_group": "I4/mmm", "property": "electric field gradients and quadrupole couplings", "method": {"name": "r²SCAN", "program": "our DFT code", "known_error": "In our tests on 74 crystals, 83 quadrupole couplings of various elements lay typically 10% from the measured ones, and within 25% four times in five, though small ones can be far off."}, "notes": ["The gradients are for atoms at rest. Vzz is the tensor's principal value of largest size.", "In our tests on five metals of lanthanides with 4f in the core, each relaxed in both codes, our DFT code's and VASP's gradients at atoms other than the lanthanide and Pt differed by up to a quarter, and small ones and their asymmetries by more.", "The remaining notes are on the crystal's structure and ground state.", "Sm is calculated as trivalent, with its 4f electrons held in the core, so their moment and levels are left out. Its PAW file is pslibrary's, regenerated with an added f projector that was set by agreement with VASP."], "caution": "Some of these results are doubtful; see the notes after them.", "values": {"sites": {"Sm": {"Vzz_1e21_V_per_m2": null}, "Ag": {"Vzz_1e21_V_per_m2": -3.8, "asymmetry": 0.0, "Vzz_axis": "along c"}, "Si": {"Vzz_1e21_V_per_m2": 0.71, "asymmetry": 0.0}}}, "structure": {"cell": {"a": 4.188, "c": 10.688}, "sites": [["Sm", "2a", 0, 0, 0], ["Ag", "4d", 0, 0.5, 0.25], ["Si", "4e", 0, 0, 0.3923]], "relaxed_in": "r²SCAN", "starting_structure": "a measured one from the Crystallography Open Database"}, "ground_state": {"method": "r²SCAN", "program": "our DFT code", "energy_above_hull_meV_per_atom": 0, "magnetic_order_without_4f_moments": "none"}, "notes_on_the_results": {"notes": ["In 10²¹ V/m², Vzz comes out as +3.92 (asymmetry 0.00) at Sm. That isn't given as a value, since the 4f electrons are frozen as a round shell, which leaves out their own gradient.", "By Löwdin's projections, Ag's d orbitals hold 9.73 electrons, and dxy + dx²−y² − (dxz + dyz)/2 − dz² is +0.03, with z along the axis of Vzz. These counts move charge from anions to cations, so they compare only between sites with like neighbours, and to about 0.03 electron. A positive imbalance makes Vzz more positive, but uneven p orbitals, which aren't counted, often outweigh it.", "At Si, a coarser mesh of k-points may change the gradient by up to a quarter, or by 0.04 × 10²¹ V/m² where it is small."]}, "run_times": {"this_property": ["Our DFT code, r²SCAN single point with electric field gradients, 2 runs (5 atoms): 12 s (1,944 k-points) and 19 s (4,608 k-points) on 4 vCPUs (AMD EPYC).", "Our DFT code, r²SCAN single point (5 atoms, 972 k-points): 8 s on 4 vCPUs (AMD EPYC).", "Together these used 2.6 vCPU-minutes."]}}